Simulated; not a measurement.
{"formula": "Au2Ga2Al", "space_group": "P6_3/mmc", "property": "relaxed structure and formation energy", "method": {"name": "r²SCAN", "program": "our DFT code", "known_error": "On alloys and other crystals with few anions or none in our tests, it missed measured formation enthalpies by 0.05 eV per atom and volumes by 1.5% on average. Its competing phases and elements may have used any of our builds. Put on one zero, their energies agreed within 0.13 meV per atom in nine of ten, but about one magnetic run in fifty ended in another state."}, "notes": ["A learned potential took the relaxation's first steps, and DFT finished it. No distortion of lower symmetry was looked for, except any that an order of spins or orbitals brings, so the crystal may be unstable against one.", "The values with spin–orbit coupling rest on a further run, with no atom moved. All the others leave it out. In our tests on six compounds, our DFT code and VASP differed by 0.01 eV per atom on average in the coupling's effect on the formation energy.", "The hull is built from a list of measured and predicted phases of these elements, in the same method. Most of those were relaxed by a learned potential and then loosely by DFT, which in a few left the potential's cell as it was.", "In our tests the cohesive energies of 22 transition metals missed by 0.4 eV per atom on average, and a compound carries its elements' errors in proportion.", "The states at the Fermi level are averaged over about 0.1 eV.", "The formation energy is relative to fcc Au, α-Ga and fcc Al.", "Our list of phases has no other structure of this formula, so none was compared."], "values": {"formation_energy_eV_per_atom": -0.278, "energy_above_hull_meV_per_atom": 23, "cohesive_energy_eV_per_atom": 3.5, "band_gap_eV": 0.0, "states_at_fermi_level_per_eV_per_atom": 0.25, "unenhanced_sommerfeld_coefficient_mJ_per_K2_per_mol_of_atoms": 0.6, "density_g_per_cm3": 10.04, "volume_Å3_per_atom": 18.53, "magnetic_order": "none", "formation_energy_with_spin_orbit_eV_per_atom": -0.31, "band_gap_with_spin_orbit_eV": 0.0, "states_at_fermi_level_with_spin_orbit_per_eV_per_atom": 0.26, "dimensions_of_bonding": 3, "is_polar": false, "nearest_neighbours_Å": {"Au–Ga": 2.59, "Au–Al": 2.72}, "neighbours": {"Au": "4 Ga (3 at 2.59 and 1 at 2.64 Å), 3 Al at 2.72 Å and 1 Au at 2.73 Å", "Ga": "4 Au (3 at 2.59 and 1 at 2.64 Å) and 3 Ga at 2.82 Å", "Al": "6 Au at 2.72 Å"}, "shortest_distances_of_other_pairs_Å": {"Ga–Al": 3.4}, "lowest_mixture_of_other_formulas": [{"formula": "AuGaAl", "space_group": "P4/nmm", "share_of_atoms": 0.6, "formation_energy_eV_per_atom": -0.355, "structure_is_from": "OQMD"}, {"formula": "AuGa", "space_group": "Pnma", "share_of_atoms": 0.4, "formation_energy_eV_per_atom": -0.219, "structure_is_from": "the Materials Project"}], "energy_above_that_mixture_meV_per_atom": 23}, "structure": {"cell": {"a": 4.069, "c": 12.923}, "sites": [["Au", "4f", "1/3", "2/3", 0.1445], ["Ga", "4f", "1/3", "2/3", 0.5601], ["Al", "2b", 0, 0, 0.25]], "relaxed_in": "r²SCAN", "before_relaxation": {"source": "a guess, made by putting other elements into another crystal's structure, and relaxing or resizing it with learned potentials", "space_group": "P6_3/mmc", "cell": {"a": 4.08, "c": 12.93}, "sites": [["Au", "4f", "1/3", "2/3", 0.1437], ["Ga", "4f", "1/3", "2/3", 0.5608], ["Al", "2b", 0, 0, 0.25]]}}, "notes_on_the_results": {"notes": ["The relaxed crystal is itself among the listed phases, one built by analogy with a form of Au₂InGa₂.", "No lower state came from starting with parallel spins."]}, "run_times": {"relaxation_and_ground_state": ["The learned potential PET-MAD, first guess at the structure, which DFT may not use (10 atoms): 14 s on 4 vCPUs (AMD EPYC).", "Our DFT code, r²SCAN single point, 5 runs (10 atoms): from 10 s (243 k-points, light settings) to 17 s (576 k-points) on 4 vCPUs (AMD EPYC), summing to 64 s.", "Our DFT code, r²SCAN relaxation (10 atoms, 243 k-points, 6 steps): 20 s on 4 vCPUs (AMD EPYC).", "Our DFT code, r²SCAN relaxation (10 atoms, 576 k-points, 4 steps): 14 s on 16 vCPUs (AMD EPYC).", "Our DFT code, r²SCAN single point with band energies (10 atoms, 300 k-points, bands at 108 k-points): 10 s on 16 vCPUs (AMD EPYC).", "Our DFT code, r²SCAN single point with density of states (10 atoms, 147 k-points, 1,176-point k-mesh for the density of states): 19 s on 4 vCPUs (AMD EPYC).", "Our DFT code, r²SCAN+SOC single point with density of states (10 atoms, 147 k-points, 1,176-point k-mesh for the density of states): 19 s on 16 vCPUs (AMD EPYC).", "Together these used 19 vCPU-minutes."]}}